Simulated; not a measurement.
{"material": "amorphous SiO₂/largely crystalline HfO₂ with an oxide layer of Tl, at 3.6×10¹⁴ cations/cm²", "family": "thinner and thicker dipole layers between amorphous silica and largely crystalline hafnia", "design": {"dopant": "Tl", "codopant": null, "share": 50, "cations": 4}, "added_cations_1e14_per_cm2": {"Tl": 3.63}, "method": "Learned potentials made this structure. NEP89 quenched the two films, and PET-MAD relaxed them, and then, with every mass set to 25 u, melted the middle of the stack at 5000 K, held it at 3200 K for 4.5 ps, cooled it to 1400 K in 9 ps and then to 100 K, and relaxed it. r²SCAN at 500 eV (PAW, Γ point, dipole correction) then relaxed it for up to 12 steps, towards 0.12 eV/Å. Atoms tagged 0 stayed where the potentials put them, and those tagged 2 moved as one body. The undoped stacks' and crystalline oxides' values were calculated beforehand in the DFT code, with the same PAW files. A threshold shift is the vacuum step of a blank, which is the same stack with a layer of HfO₂, less this stack's. The blank's layer has as many cations as this one. What HSE06 adds to the blank is taken from a blank with eight. No cell was tested for whether bonds still join the silica to the hafnia.", "check_against_measurements": "At this dose the method failed its check. With La, Al and Y, mean shifts from the blank were 0.165 V off, where predicting no shift gives 0.166, though the three came out in the measured order. From the stack with no layer, which wasn't the check's zero, they were 0.05 V off. The measured values were interpolated or scaled from other doses, and the other elements and quantities are unchecked at this one. No measured shift was compared for Tl.", "limits": "There is no silicon channel, gate metal or fixed charge, and the layer was put at the interface by hand. The potentials have no explicit long-range electrostatics. PET-MAD's energies favour large dipoles more than r²SCAN's do, so it probably exaggerates differences between layers. The slab's free faces can set its gap. The melt's height is fixed by an assumed volume for each oxide, which the added thickness mostly repeats.", "note": "This is one small glass. Its step scatters from glass to glass by 0.6 to 1.2 V, depending on the layer, so only the mean of many is a prediction. A state's shares are as the DFT code divides it among the atoms, and another division would give other shares.", "zero_of_the_shifts": "The blank only adds HfO₂ to HfO₂, which should shift nothing, yet its vacuum step lies 0.21 ± 0.05 V from that of the stack with no layer, for an unknown cause. So the zero of these shifts is unsure by about that much, and those from the blank were mostly more negative than the measured ones.", "threshold_shift_of_all_cells_V": {"mean": -0.675, "standard_error": 0.078, "cells": 127, "mean_from_the_stack_with_no_layer": -0.463}, "r2SCAN": {"vacuum_step_hafnia_less_silica_eV": -0.562, "slab_gap_eV": 3.785, "highest_filled_state_shares": {"O": 0.62, "Si": 0.03, "Hf": 0.02, "Tl": 0.33}, "lowest_empty_state_shares": {"O": 0.39, "Si": 0.01, "Hf": 0.32, "Tl": 0.27}, "threshold_shift_V": -0.358, "largest_force_left_eV_per_angstrom": 0.093, "dopants": {"Tl": {"effective_coordination_number": 5.43, "oxygen_bond_angstrom": 2.79, "share_of_its_oxygens_on_Si": 0.55, "share_of_its_oxygens_on_Hf": 0.55}}, "Si_O_Si_bridges": 46, "oxygens_on_one_Si": 4, "O_O_bonds": 0}, "structure_from_the_learned_potentials": {"cell_angstrom": [10.5, 10.5, 28.0], "elements": "O Si O Si O O O O O O Si O Si O O O O Si O Si O O O Si O O Si O O O O Si Si Si O O Si O Si O O O O O O O Si Si Si O Si O Si Si O Si O O O O Si O Si Si O O O O O O Si O O Hf O O Hf Hf Hf Hf O Hf O O Hf O Hf Hf Hf Hf O Hf O O O Hf O O Hf Hf O O O O O O O O O O O Hf Hf O O O O O Hf O Hf Hf O Hf Hf O O O Hf O O O O O O O Hf O O O O O O O Tl Tl O Tl O Tl", "tags": "011100111010010010100100011001100000111000110001110100000111101111111011211212222112122221111221122112222122121211212221211211122221121111121211111111", "positions_angstrom": [[3.092, 1.121, 7.76], [0.686, 9.364, 10.461], [5.381, 5.736, 9.957], [5.838, 9.246, 11.121], [2.183, 6.984, 5.969], [3.866, 6.94, 8.01], [1.972, 1.856, 10.072], [0.153, 7.832, 10.407], [3.581, 10.369, 13.385], [9.058, 6.115, 8.678], [3.174, 9.559, 12.09], [5.565, 9.463, 7.602], [1.804, 0.98, 8.726], [1.305, 3.599, 11.933], [3.583, 2.873, 5.946], [0.832, 9.074, 6.608], [8.109, 1.493, 10.676], [8.568, 6.41, 7.168], [1.637, 9.907, 9.272], [7.041, 9.083, 8.163], [3.903, 4.361, 8.243], [0.254, 5.326, 10.394], [1.005, 6.893, 8.281], [4.42, 4.039, 6.729], [9.868, 6.897, 6.278], [5.827, 7.726, 11.64], [7.182, 10.178, 13.858], [9.535, 0.22, 5.599], [8.294, 2.97, 8.229], [10.425, 1.522, 12.047], [4.299, 9.746, 10.867], [8.001, 0.454, 6.132], [0.483, 0.132, 6.334], [3.167, 1.306, 6.155], [6.786, 10.088, 5.394], [8.024, 4.979, 6.545], [2.978, 6.415, 11.908], [10.207, 2.819, 9.837], [8.041, 4.38, 12.258], [7.524, 7.674, 7.41], [7.779, 2.079, 5.954], [0.487, 0.898, 7.781], [6.819, 9.185, 9.79], [9.563, 4.979, 12.684], [7.997, 10.326, 7.661], [5.934, 3.531, 6.936], [3.774, 6.914, 6.365], [8.594, 2.809, 9.804], [0.76, 2.42, 10.987], [1.587, 9.728, 11.749], [7.532, 3.424, 6.877], [3.202, 7.931, 12.347], [3.947, 5.738, 9.116], [5.308, 9.598, 6.005], [4.627, 8.132, 5.654], [0.841, 7.464, 6.757], [4.285, 0.281, 5.587], [8.038, 4.052, 10.659], [6.335, 10.109, 12.42], [9.733, 10.064, 10.59], [9.119, 0.619, 11.631], [4.343, 5.45, 5.901], [10.447, 6.555, 9.436], [5.679, 6.14, 11.522], [7.665, 3.224, 13.254], [1.579, 6.003, 12.638], [4.346, 5.65, 12.366], [2.864, 6.071, 10.298], [8.642, 0.018, 13.076], [1.712, 0.873, 5.523], [0.508, 5.01, 11.943], [6.8, 0.935, 14.839], [3.837, 3.087, 20.599], [6.739, 8.361, 17.095], [2.728, 3.081, 16.975], [9.038, 8.334, 22.554], [1.448, 8.338, 17.392], [10.334, 3.083, 22.182], [2.423, 8.335, 21.081], [5.086, 3.083, 22.183], [6.558, 10.083, 20.791], [6.703, 1.299, 17.035], [5.253, 8.322, 18.608], [9.087, 6.582, 20.596], [9.334, 10.097, 18.467], [9.037, 1.336, 22.553], [10.334, 6.582, 22.181], [10.336, 10.082, 22.182], [7.672, 1.333, 21.078], [1.451, 4.839, 17.391], [2.717, 8.335, 18.951], [4.141, 3.063, 18.418], [5.511, 10.055, 16.855], [9.086, 10.082, 20.596], [3.789, 8.336, 22.557], [6.685, 4.818, 17.291], [0.301, 10.075, 16.94], [3.788, 4.84, 22.558], [2.422, 4.836, 21.082], [4.161, 6.586, 18.444], [10.475, 8.324, 18.76], [0.979, 4.833, 22.604], [3.788, 1.336, 22.556], [9.038, 4.835, 22.554], [1.309, 6.585, 20.793], [5.54, 3.136, 16.826], [9.088, 3.083, 20.595], [6.231, 8.332, 22.602], [10.456, 4.857, 18.743], [6.56, 3.083, 20.793], [0.297, 3.098, 16.971], [5.086, 10.082, 22.183], [1.447, 1.336, 17.374], [8.021, 10.094, 16.984], [6.23, 1.333, 22.604], [2.735, 6.575, 17.016], [1.309, 3.083, 20.794], [1.309, 10.085, 20.794], [7.673, 4.833, 21.078], [7.936, 1.363, 18.853], [2.421, 1.334, 21.082], [9.327, 6.596, 18.432], [10.481, 1.336, 18.754], [7.672, 8.334, 21.079], [4.161, 10.079, 18.448], [2.7, 4.821, 18.95], [5.243, 1.333, 18.573], [3.837, 10.084, 20.598], [5.085, 6.582, 22.182], [6.558, 6.583, 20.791], [3.838, 6.586, 20.598], [7.932, 4.846, 18.905], [7.134, 8.8, 14.734], [0.98, 8.334, 22.606], [5.573, 6.528, 16.87], [2.708, 1.338, 18.942], [9.318, 3.072, 18.456], [5.233, 4.815, 18.722], [0.292, 6.606, 16.897], [0.98, 1.332, 22.606], [8.051, 6.554, 16.843], [6.23, 4.832, 22.604], [7.93, 8.296, 18.844], [8.023, 3.124, 16.899], [9.395, 2.29, 14.628], [9.248, 7.41, 14.469], [2.746, 10.088, 16.999], [5.05, 2.292, 13.436], [6.982, 5.61, 12.293], [4.123, 8.656, 14.922]]}, "structure_after_r2SCAN": {"cell_angstrom": [10.5, 10.5, 28.0], "elements": "O Si O Si O O O O O O Si O Si O O O O Si O Si O O O Si O O Si O O O O Si Si Si O O Si O Si O O O O O O O Si Si Si O Si O Si Si O Si O O O O Si O Si Si O O O O O O Si O O Hf O O Hf Hf Hf Hf O Hf O O Hf O Hf Hf Hf Hf O Hf O O O Hf O O Hf Hf O O O O O O O O O O O Hf Hf O O O O O Hf O Hf Hf O Hf Hf O O O Hf O O O O O O O Hf O O O O O O O Tl Tl O Tl O Tl", "tags": "011100111010010010100100011001100000111000110001110100000111101111111011211212222112122221111221122112222122121211212221211211122221121111121211111111", "positions_angstrom": [[3.092, 1.121, 7.76], [0.755, 9.325, 10.35], [5.374, 5.692, 9.951], [5.813, 9.202, 11.082], [2.183, 6.984, 5.969], [3.866, 6.94, 8.01], [1.995, 1.873, 10.048], [0.194, 7.798, 10.423], [3.546, 10.31, 13.382], [9.058, 6.115, 8.678], [3.151, 9.549, 12.068], [5.565, 9.463, 7.602], [1.804, 0.98, 8.726], [1.222, 3.548, 11.957], [3.583, 2.873, 5.946], [0.832, 9.074, 6.608], [8.12, 1.438, 10.573], [8.568, 6.41, 7.168], [1.749, 9.879, 9.203], [7.041, 9.083, 8.163], [3.903, 4.361, 8.243], [0.277, 5.293, 10.367], [1.005, 6.893, 8.281], [4.42, 4.039, 6.729], [9.868, 6.897, 6.278], [5.789, 7.68, 11.596], [7.409, 9.979, 13.641], [9.535, 0.22, 5.599], [8.294, 2.97, 8.229], [10.443, 1.395, 11.877], [4.286, 9.719, 10.843], [8.001, 0.454, 6.132], [0.483, 0.132, 6.334], [3.167, 1.306, 6.155], [6.786, 10.088, 5.394], [8.024, 4.979, 6.545], [2.964, 6.381, 11.881], [10.22, 2.833, 9.786], [8.058, 4.377, 12.281], [7.524, 7.674, 7.41], [7.779, 2.079, 5.954], [0.487, 0.898, 7.781], [6.827, 9.158, 9.78], [9.552, 5.061, 12.652], [7.997, 10.326, 7.661], [5.934, 3.531, 6.936], [3.774, 6.914, 6.365], [8.605, 2.801, 9.79], [0.757, 2.405, 10.934], [1.57, 9.731, 11.679], [7.532, 3.424, 6.877], [3.138, 7.908, 12.262], [3.947, 5.738, 9.116], [5.308, 9.598, 6.005], [4.627, 8.132, 5.654], [0.841, 7.464, 6.757], [4.285, 0.281, 5.587], [8.064, 4.012, 10.686], [6.352, 10.032, 12.371], [9.819, 10.065, 10.235], [9.176, 0.489, 11.376], [4.343, 5.45, 5.901], [10.452, 6.535, 9.434], [5.66, 6.093, 11.518], [7.773, 3.23, 13.306], [1.588, 5.944, 12.629], [4.323, 5.625, 12.36], [2.846, 6.031, 10.278], [8.783, -0.301, 12.726], [1.712, 0.873, 5.523], [0.491, 4.992, 11.924], [7.194, 0.768, 14.596], [4.412, 2.869, 20.164], [7.258, 8.138, 16.711], [3.276, 2.859, 16.524], [9.612, 8.115, 22.119], [1.985, 8.118, 16.974], [10.909, 2.864, 21.747], [2.998, 8.117, 20.646], [5.661, 2.865, 21.749], [7.133, 9.865, 20.357], [7.225, 1.085, 16.725], [5.798, 8.091, 18.218], [9.662, 6.364, 20.161], [9.893, 9.875, 18.032], [9.612, 1.117, 22.119], [10.909, 6.364, 21.747], [10.91, 9.864, 21.748], [8.246, 1.115, 20.643], [1.996, 4.624, 16.939], [3.272, 8.108, 18.519], [4.673, 2.858, 17.992], [6.035, 9.844, 16.51], [9.661, 9.863, 20.162], [4.363, 8.118, 22.122], [7.226, 4.613, 16.866], [0.833, 9.841, 16.493], [4.363, 4.621, 22.123], [2.997, 4.618, 20.647], [4.703, 6.364, 18.014], [11.037, 8.104, 18.344], [1.553, 4.615, 22.169], [4.363, 1.118, 22.122], [9.613, 4.616, 22.12], [1.884, 6.367, 20.358], [6.06, 2.913, 16.406], [9.663, 2.865, 20.161], [6.806, 8.114, 22.167], [11.03, 4.641, 18.307], [7.134, 2.864, 20.358], [0.833, 2.885, 16.513], [5.66, 9.864, 21.748], [2.005, 1.106, 16.913], [8.563, 9.876, 16.567], [6.805, 1.114, 22.17], [3.276, 6.364, 16.577], [1.884, 2.865, 20.36], [1.884, 9.867, 20.359], [8.247, 4.615, 20.644], [8.516, 1.132, 18.451], [2.996, 1.116, 20.648], [9.875, 6.38, 18.002], [11.05, 1.119, 18.295], [8.246, 8.115, 20.644], [4.691, 9.86, 18.047], [3.263, 4.597, 18.495], [5.781, 1.136, 18.214], [4.412, 9.866, 20.164], [5.66, 6.364, 21.747], [7.133, 6.364, 20.357], [4.412, 6.368, 20.163], [8.501, 4.65, 18.467], [7.433, 8.584, 14.468], [1.555, 8.115, 22.171], [6.096, 6.318, 16.448], [3.254, 1.129, 18.494], [9.896, 2.863, 18.037], [5.799, 4.6, 18.297], [0.824, 6.391, 16.463], [1.555, 1.114, 22.171], [8.583, 6.356, 16.424], [6.805, 4.614, 22.169], [8.5, 8.083, 18.424], [8.544, 2.904, 16.536], [9.723, 2.08, 14.38], [9.829, 7.559, 14.246], [3.283, 9.852, 16.591], [5.273, 2.284, 13.663], [6.948, 5.557, 12.287], [4.58, 8.394, 14.602]]}, "run_times": ["melt and quench of 2 cells with the learned potential PET-MAD, 64 runs (150 atoms): 1,851 to 4,333 s each on 4 vCPUs (AMD EPYC, Intel Xeon).", "r²SCAN relaxation, 127 runs (150 atoms): 107 to 1,980 s each on 16 vCPUs (AMD EPYC, Intel Xeon).", "HSE06 single point, 4 runs (150 atoms): 478 to 861 s each on 16 vCPUs (AMD EPYC, Intel Xeon)."]}